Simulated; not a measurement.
{"formula": "Li3Y3TiS8", "space_group": "R-3m", "property": "band gap", "method": {"name": "HSE06, without phonons or spin–orbit coupling, but for the values that name the coupling", "program": "dft", "known_error": "In our tests on 150 semiconductors to which it gave 1 to 4 eV, HSE06 missed the measured gap by 0.3 eV on average, and was up to about 1 eV too narrow in ionic ones."}, "notes": ["HSE06's band edges were sought on its k-mesh, at points where the ground state's bands lie at or near their edges, and where its own levels pointed to a narrower gap. So a place that symmetry doesn't fix is usually taken from those bands, and is only rough.", "Coordinates of k are in the reciprocal axes of the conventional cell."], "structure": {"cell": {"a": 7.682, "c": 18.365}, "sites": [["Li", "9d", 0.5, 0, 0.5], ["Y", "9e", 0.5, 0, 0], ["Ti", "3a", 0, 0, 0], ["S", "6c", 0, 0, 0.2491], ["S", "18h", 0.152, 0.848, 0.0783]], "relaxed_in": "r²SCAN", "starting_structure": "a calculated one from the Alexandria database"}, "values": {"band_gap_eV": 2.12, "gap_type": "indirect, but nearly direct", "valence_top_at": "near k = (0.14, 0.07, 0.02)", "conduction_bottom_at": "Γ", "least_direct_gap_eV": 2.14, "least_direct_gap_at": "Γ", "band_gap_with_spin_orbit_eV": 2.11}, "ground_state": {"method": "r²SCAN", "program": "dft", "energy_above_hull_meV_per_atom": 19, "band_gap_eV": 1.44, "magnetic_order": "none"}, "notes_on_the_results": {"notes": ["At their nearest, the two edges' k-points lie 0.18 Å⁻¹ apart.", "The gap with spin–orbit coupling is HSE06's, less the 0.01 eV that the coupling takes from the gap in r²SCAN on this structure."]}, "run_times": {"this_property": ["HSE06 single point with band energies (15 atoms, 4×4×4 k-mesh, bands at 1 k-point): 29 s on 16 vCPUs (Intel Xeon).", "r²SCAN+SOC single point with band energies (15 atoms, 3×3×3 k-mesh, with a search for the band edges over many further k-points): 10 s on 16 vCPUs (Intel Xeon).", "Together these used 10 vCPU-minutes.", "Of these, the runs added for a study of the band edges with spin–orbit coupling (methods run: r²SCAN+SOC) used 2.7 vCPU-minutes.", "A calculation may also rest on runs that weren't added for it."]}}